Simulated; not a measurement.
{"fragment": "CH2CHCH", "formula": "C3H4", "face": "RhAl(110)", "about": "Part of a network of reactions for the thermal atomic layer deposition of RhAl on itself. The slab was cut from the crystal at rev-vdW-DF2's lattice (a = 2.990 Å), and is 6.4 Å thick, with its lowest 50% of atoms held and Al and Rh outermost. In rev-vdW-DF2 it had the lowest surface energy of 8 endings of 5 low-index faces that aren't polar, each in its smallest cell, at chemical potentials midway between those of the film's equilibria with its two neighbouring solids. In rev-vdW-DF2's tests of this slab with Cl, CO and an adatom, a finer k-mesh than the energies' moved an energy of adsorption by up to 0.04 eV (2.3%), a wider cell (where the site was the same) by 0.009 eV (0.5%), and more held layers by 0.06 eV (3.7%), where the percentages are of those energies' mean size.", "method": "Plane-wave PAW DFT. rev-vdW-DF2 made the structures and vibrations, from starts that learned potentials proposed, and r²SCAN+rVV10, optB88-vdW and RPBE are single points on those structures. optB88-vdW is close kin to rev-vdW-DF2, so their agreement shows little, and RPBE has no dispersion, so it binds large fragments too weakly. A star marks what is adsorbed. Each fragment is alone in its cell on a clean face, where a film that grows is crowded and rough. Energies are electronic, with no zero-point energy unless they say so. The slab is Al32Rh32, with its lowest 32 atoms held, in a cell of 1.01 nm² by 22.5 Å, with a dipole correction. Its k-mesh is 2×2 shifted for structures and 3×3 for energies, which are extrapolated from a Gaussian smearing of 0.2 eV. Each energy had a search for lower electronic states. rev-vdW-DF2's also tested for a magnet, and the other methods have spin only where it found one. Free molecules and solids were relaxed in rev-vdW-DF2 too, in cells and meshes of their own, and each method has one cutoff for them and the slab. Atoms count as bonded within 1.22 times the sum of their covalent radii plus 0.1 Å, and hollows of different stacking aren't told apart. Wavenumbers are with the slab held still, so by the reduced mass the stretch of a bond to one of its atoms is too low, by up to about half where that atom is much the lighter.", "search": "The learned potential PET-MAD relaxed 112 starts, which were made by docking it at random sites. It then tried 64 changes to the lowest. Another learned potential relaxed 144 more starts. DFT relaxed 5 of the proposed structures.", "known_errors": ["Against 9 binding energies of H, O and small molecules on Ru, Rh and Ir, derived from measurements, the mean absolute error was 0.33 eV (29% of the mean size) in rev-vdW-DF2, 0.49 (43%) in r²SCAN+rVV10, 0.33 (29%) in optB88-vdW and 0.29 (25%) in RPBE. In rev-vdW-DF2, all of them were too strong. RPBE's error is mostly that of NH₃ and two alkanes, which it binds too weakly or not at all. In rev-vdW-DF2, 7 differences between them of over 0.2 eV (0.61 on average) were 25% off, and 100% had the right sign. So rev-vdW-DF2 missed our pass mark (0.2 eV and 25%, with differences under 50% off and 85% right in sign). Trends between faces are barely tested. No measured case had a halogen, a precursor or a large ligand, or was on Mo or a compound.", "A random 75 early fragments were searched again, about three times as hard and from another seed. In rev-vdW-DF2 that found a state over 0.1 eV lower (3% of a mean formation energy) in 6 of them, by at most 0.8 eV. The larger ones among them had had about 50 to 65 starts on PET-MAD, where later ones have 112."], "first_starts_that_became_something_else_on_PET-MAD": {"CH2CCH* + H*": 3, "cyclo[CH2CHCH]*": 1}, "formation_energy_eV": {"reaction": "3 CH4(g) → CH2CHCH* + 4 H2(g)", "rev-vdW-DF2": 3.22, "r²SCAN+rVV10": 3.45, "optB88-vdW": 3.27, "RPBE": 4.3, "range": "1.08 eV, 30% of their mean size (0.23 eV without RPBE)", "signs": "agree"}, "in_rev-vdW-DF2": {"bonded": "C to 1 Al and 1 Rh (×2); C to 1 Al", "bonds_to_the_slab_Å": {"C1–Rh(s)": [2.1], "C1–Al(s)": [2.19], "C3–Al(s)": [2.39], "C5–Rh(s)": [2.27], "C5–Al(s)": [2.4]}, "own_bonds_Å": {"C1–H2": 1.1, "C1–C3": 1.38, "C3–H4": 1.1, "C3–C5": 1.47, "C5–H6": 1.1, "C5–H7": 1.11}, "bader_charge_e": -0.89, "bader_charges_e": {"C1": -0.49, "H2": 0.03, "C3": -0.15, "H4": 0.04, "C5": -0.34, "H6": 0.05, "H7": -0.02}, "work_function_eV": {"clean": 5.05, "with_it": 4.54}, "d_band_centre_of_the_bonded_atoms_when_clean_eV": -1.61, "largest_move_of_a_slab_atom_Å": 0.11, "wavenumbers_cm-1": "116 156 214 297 370 405 513 620 738 870 956 1010 1056 1164 1250 1390 1415 2796 2944 2986 3018", "poses_and_their_eV_above_it_on_the_structures_mesh": [["C to 1 Al and 1 Rh (×2); C to 1 Al", 0.0], ["C to 1 Al and 1 Rh; C to 1 Rh (×2)", 0.0], ["C to 1 Al and 1 Rh (×2); C to 1 Al", 0.05], ["C to 1 Al and 1 Rh; C to 1 Al; C to 1 Rh", 0.1], ["C to 1 Al and 2 Rh; C to 1 Rh (×2)", 0.11]], "structure_Å": "C1 0.00 0.00 1.60; H2 -0.93 -0.28 2.11; C3 1.13 -0.55 2.17; H4 1.00 -1.29 2.98; C5 2.52 -0.21 1.81; H6 3.27 -0.75 2.40; H7 2.70 0.86 2.03; Al(s) 0.65 -1.30 -0.05; Rh(s) -0.29 1.19 -0.11; Al(s) 2.34 1.23 -0.08; Rh(s) 3.26 -1.17 -0.11"}, "run_times": ["a search for a fragment's poses with the learned potential PET-MAD (71 atoms): 294 s on 16 vCPUs (AMD EPYC).", "relaxations with a learned potential, and not DFT (71 atoms): 10 s on one shared H100.", "rev-vdW-DF2 relaxation of a slab, 6 runs (64 to 71 atoms): 21 to 213 s each on 16 vCPUs (AMD EPYC, Intel Xeon).", "rev-vdW-DF2 single point on a slab, with a search for lower electronic states, 4 runs (64 to 71 atoms): 12 to 184 s each on 16 vCPUs (AMD EPYC).", "r²SCAN+rVV10 single point on a slab, with a search for lower electronic states, 2 runs (64 to 71 atoms): 55 to 218 s each on 16 vCPUs (AMD EPYC, Intel Xeon).", "optB88-vdW single point on a slab, with a search for lower electronic states, 2 runs (64 to 71 atoms): 19 to 33 s each on 16 vCPUs (AMD EPYC).", "RPBE single point on a slab, with a search for lower electronic states, 2 runs (64 to 71 atoms): 16 to 28 s each on 16 vCPUs (AMD EPYC).", "rev-vdW-DF2 force constants of an adsorbate by finite differences in the DFT code, 2 runs (71 atoms): 158 to 1,024 s each on 16 vCPUs (AMD EPYC, Intel Xeon)."]}